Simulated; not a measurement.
{"formula": "Cr2TiSe6", "space_group": "C2/m", "property": "one free layer's structure and bands, and the energy to peel it off the crystal", "method": {"name": "r²SCAN+rVV10", "program": "dft", "known_error": "Layers with moments or a Hubbard U are all but untested against measurement, and in our tests of r²SCAN+rVV10 on others its exfoliation energies lay within the wide scatter of measurements for three crystals and 35% under the one measurement for a fourth, and of gapless layers only graphene has been compared, whose work function it put 0.3 eV too low."}, "notes": ["The layer's values leave out spin–orbit coupling.", "The free layer keeps the order of spins that it has within the crystal, and no other was tried.", "r²SCAN can give a metal moments that the real one lacks, so the layer's may be false, and so may the bands that it has with them.", "The shortest contact between the crystal's layers is Se–Se.", "The layer was relaxed with about 14 Å of vacuum between its images, keeping its symmetry, and wasn't tested for distortions or unstable vibrations. Its cell is converged to about 0.3% by its stress, with any steps made between relaxations in fixed cells.", "The space group and the ground state are the bulk crystal's, as are the sizes of the errors in the later notes, though their warnings about the method hold for the layer too.", "The remaining notes are on the crystal's structure and ground state.", "Without a U, r²SCAN+rVV10 can turn an insulating sulfide or selenide with moments into a metal, as r²SCAN did GaV₄S₈ in our tests, though most such metals had no gap in HSE06 either.", "r²SCAN+rVV10 can give a metal moments that are too large, or that the real one lacks, and can choose the wrong order."], "caution": "Some of these results are doubtful; see the notes after them.", "structure": {"free_layer": {"layer_group_in_its_standard_setting": "c2/m11", "cell": {"a": 3.453, "b": 9.095, "gamma": 100.94}, "columns": ["element", "x", "y", "height_Å", "moment_within_its_sphere_μB"], "atoms": [["Cr", 0.337, 0.674, -0.028, 2.62], ["Cr", 0.663, 0.326, 0.028, 2.62], ["Ti", 0.0, 0.0, 0.0, 0.08], ["Se", 0.5557, 0.1114, -1.569, -0.08], ["Se", 0.888, 0.7759, -1.565, -0.15], ["Se", 0.2227, 0.4454, -1.445, -0.17], ["Se", 0.7773, 0.5546, 1.445, -0.17], ["Se", 0.112, 0.2241, 1.565, -0.15], ["Se", 0.4443, 0.8886, 1.569, -0.08]], "relaxed_in": "r²SCAN+rVV10"}, "bulk_crystal": {"cell": {"a": 15.9, "b": 3.495, "c": 7.269, "beta": 107.3}, "sites": [["Cr", "4i", 0.3361, 0, 0.678], ["Ti", "2a", 0, 0, 0], ["Se", "4i", 0.1666, 0, 0.0806], ["Se", "4i", 0.1725, 0, 0.5742], ["Se", "4i", 0.4999, 0, 0.7471]], "relaxed_in": "r²SCAN+rVV10", "starting_structure": "a calculated one from the Alexandria database"}}, "values": {"exfoliation_energy_meV_per_Å2": 21.5, "exfoliation_energy_meV_per_atom": 75, "exfoliation_energy_from_a_better_stacking_meV_per_Å2": 25.3, "layer_band_gap_eV": 0.0, "layer_states_at_fermi_level_per_eV_per_atom": 0.42, "layer_work_function_eV": 6.04, "layer_magnetic_order": "ferromagnetic", "layer_net_moment_μB_per_formula_unit": 4.77, "layer_thickness_between_outermost_nuclei_Å": 3.14, "layer_strain_when_freed_percent": -1.2, "layer_spacing_in_the_crystal_Å": 6.11, "shortest_contact_between_layers_Å": 3.59}, "ground_state": {"method": "r²SCAN+rVV10", "program": "dft", "energy_above_hull_meV_per_atom": 44, "magnetic_order": "ferromagnetic"}, "notes_on_the_results": {"notes": ["By an estimate from runs of rigid layers, the crystal would gain 3.8 meV/Å² by sliding its layers to another stacking."]}, "run_times": {"this_property": ["r²SCAN+rVV10 single point, 11 runs (9 atoms, spin-polarised): from 33 s (96 k-points, cell with vacuum) to 2.9 min (1,056 k-points) on 16 vCPUs, summing to 15 min.", "r²SCAN+rVV10 relaxation in a fixed cell, 4 runs (9 atoms, 96 k-points, spin-polarised, cell with vacuum): from 31 s (5 steps) to 67 s (4 steps) on 16 vCPUs, summing to 2.8 min.", "r²SCAN+rVV10 single point with band energies (9 atoms, 96 k-points, bands at 114 k-points, spin-polarised, cell with vacuum): 43 s on 16 vCPUs (Intel Xeon).", "Together these used 5.0 vCPU-hours."]}}